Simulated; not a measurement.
{"material": "amorphous Zr₅₀Pt₃₅P₁₅", "family": "amorphous metals", "design": {"base": "Zr", "second": "Pt", "second_percent": 35, "third": "P", "third_percent": 15, "fourth": null, "fourth_percent": 0}, "nominal_atomic_percent": {"P": 15.0, "Pt": 35.0, "Zr": 50.0}, "method": "The learned potential PET-MAD-S 1.6 cooled 6 melts of about 100 atoms (starting temperature 2600 to 3000 K) at 29 to 32 K/ps, with its pressure corrected to DFT's, to 45% of their starting temperature, and then to 300 K in a few ps. r²SCAN then relaxed each glass's atoms and volume at 0 K. So fast a quench leaves more disorder than a real glass has, and the composition may really crystallise or unmix. VASP then calculated the cells in r²SCAN at one k-point, without spin. A cell counts as relaxed if no force is over 0.15 eV/Å. For the moduli, our DFT code relaxed the atoms of each cell further, to a tolerance of 0.01 eV/Å, in r²SCAN at one k-point, at VASP's volume and with spin treated as in VASP. In the cells that gave moduli, no atom moved by more than 0.04 Å. Our DFT code then relaxed the atoms again under each of six strains, at ±1%. A cell gives no moduli if an atom then moves by over 0.15 Å. The cells that stay elastic may be stiffer than the others. A standard error from two or three cells can be far too small. One k-point is coarse for a metal, so a finer mesh could move the moduli either way. The moduli are Voigt's averages, an upper bound. Neighbours are counted within the mean of their solid-angle shells (but within 0.4 Å of the sum of their covalent radii for a pair of B or P with B, Si, P or Ge), and their means are over the atoms. The mean bond length averages each kind of bond's median. In the list of neighbours alone, the pairs of Zr with any metal are instead counted up to the first minimum in each pair's radial distribution function, pooled over our metallic glasses: 3.92 Å for Pt–Zr and 4.18 Å for Zr–Zr. Those minima are broad, and cutoffs that were 0.1 Å shorter would lower the count around Zr by 3%. The longest of those pairs needn't touch. The solid-angle shells leave out a large atom's furthest neighbours, so the mean coordination number is under this list's average of 12.7, and the mean bond length is shorter than it would be over this list's pairs. Counts up to those minima weren't in the check against measurements. The formation energy is from the elements' crystals and molecules, whose runs had their own cutoff and k-meshes, with no correction.", "check_against_measurements": {"summary": "Against measurements on amorphous metals, this method's mean error, and its root-mean-square error in a change, were: density 3% high and 9% (31 cases); Young's modulus 9% low and 17% (58 cases, and 2 with no value). Over amorphous materials of all sorts, they were 1% high and 2% for 50 bond lengths, and 1% high and 13% for 53 coordination numbers. No formation energy or thermal conductivity was compared. Magnetisations were compared almost only for alloys rich in Fe, Co and Ni. The spins start parallel, so a dilute alloy can keep a moment here and really be no ferromagnet, as Co₄₅Y₅₅ did, with 0.12 T. Moduli for which DFT relaxed the atoms under strain, as here, weren't compared with measurements. In those that were, a learned potential proposed how the atoms shift, which relaxes them less fully, and so gives stiffer values. So this record's method is probably further below measured moduli, on average, than that comparison shows.", "properties": {"density": {"bar": "missed, with an error in a change of 9%, against a bar of 5.5% and 80% for predicting no change", "least_change_taken_as_resolved": "10%"}, "Young's modulus": {"bar": "unchecked", "least_change_taken_as_resolved": "22%"}}}, "density_g_per_cm3": {"mean": 10.372, "standard_error": 0.033, "cells": 6}, "youngs_modulus_gpa": {"mean": 92.907, "standard_error": 3.695, "cells": 3}, "mean_coordination": {"mean": 11.485, "standard_error": 0.054, "cells": 6}, "mean_bond_length_angstrom": {"mean": 2.975, "standard_error": 0.004, "cells": 6}, "formation_energy_ev_per_atom": {"mean": -1.047, "standard_error": 0.003, "cells": 6}, "reuss_lower_bound_on_youngs_modulus_gpa": 87.936, "neighbours": {"P": {"Pt": {"number": 1.911, "median_distance_angstrom": 2.645}, "Zr": {"number": 6.511, "median_distance_angstrom": 2.702}}, "Pt": {"P": {"number": 0.823, "median_distance_angstrom": 2.645}, "Pt": {"number": 2.756, "median_distance_angstrom": 2.92}, "Zr": {"number": 7.172, "median_distance_angstrom": 2.862}}, "Zr": {"P": {"number": 1.96, "median_distance_angstrom": 2.702}, "Pt": {"number": 5.013, "median_distance_angstrom": 2.862}, "Zr": {"number": 8.294, "median_distance_angstrom": 3.497}}}, "notes_on_the_results": {"remarks": ["Cell 2 gave no elastic constants. An atom moved by over 0.15 Å under a strain of 1%, which doesn't count as elastic.", "Cell 4 gave no elastic constants. An atom moved by over 0.15 Å under a strain of 1%, which doesn't count as elastic.", "Cell 5 gave no elastic constants. An atom moved by over 0.15 Å under a strain of 1%, which doesn't count as elastic."]}, "run_times": ["tight r²SCAN relaxation in our DFT code, 6 runs (96 to 104 atoms): 47 to 149 s each on 16 vCPUs (AMD EPYC, Intel Xeon).", "r²SCAN relaxations in our DFT code at a strain of each sign, 21 runs (96 to 104 atoms): 82 to 312 s each on 16 vCPUs (AMD EPYC, Intel Xeon)."]}